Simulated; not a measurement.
{"formula": "NaSn2SbCl8", "space_group": "P2/m", "property": "effective masses", "method": {"name": "r²SCAN+rVV10 without spin–orbit coupling or phonons, as the bare bands' conductivity masses, averaged over each edge's carriers at 300 K", "program": "The DFT code and BoltzTraP2 26.3.1", "known_error": "In our tests against HSE06 with spin–orbit coupling, r²SCAN's mean masses were 8% off for the electrons of 12 semiconductors and 13% off for the holes of nine, which were mostly too light."}, "notes": ["A carrier's mass is the harmonic mean over directions.", "The distance to the next band is the least at one k-point, among the states within 0.1 eV of the edge.", "Spin–orbit coupling on its heavy atoms can change the masses markedly.", "Coordinates of k are in the reciprocal axes of the conventional cell.", "The remaining notes are on the crystal's structure and ground state.", "The gap of a halide in r²SCAN+rVV10 is typically 25 to 35% too narrow, by our tests.", "With spin–orbit coupling a gap in r²SCAN+rVV10 is usually too narrow, so it needn't be nearer the real one than the gap without."], "values": {"electron_mass_mₑ": 0.74, "electron_masses_by_direction_mₑ": {"at 2° from [101]": 0.28, "at 5° from [10−1]": 3.0, "along b": 5.7}, "electron_density_of_states_mass_mₑ": 2.4, "effective_density_of_conduction_states_at_300_K_per_cm3": 9.2e+19, "conduction_bottom_at": "zone-boundary point k = (0.5, 0.5, 0)", "distance_to_the_next_conduction_band_eV": 0.0, "hole_mass_mₑ": 0.66, "hole_masses_by_direction_mₑ": {"at 4° from [10−1]": 0.44, "along b": 0.86, "at 7° from [101]": 0.92}, "hole_density_of_states_mass_mₑ": 0.68, "effective_density_of_valence_states_at_300_K_per_cm3": 1.4e+19, "valence_top_at": "zone-boundary point k = (0, 0.5, 0)", "distance_to_the_next_valence_band_eV": 0.89}, "structure": {"cell": {"a": 6.368, "b": 8.133, "c": 6.662, "beta": 91.33}, "sites": [["Na", "1a", 0, 0, 0], ["Sn", "2l", 0.5, 0.2466, 0.5], ["Sb", "1b", 0, 0.5, 0], ["Cl", "2m", 0.2659, 0, 0.6518], ["Cl", "2n", 0.2223, 0.5, 0.6713], ["Cl", "4o", 0.2415, 0.2577, 0.1468]], "relaxed_in": "r²SCAN+rVV10", "starting_structure": "a calculated one from the Alexandria database"}, "ground_state": {"method": "r²SCAN+rVV10", "program": "dft", "energy_above_hull_meV_per_atom": 63, "magnetic_order": "none"}, "run_times": {"this_property": ["r²SCAN+rVV10 single point with band energies, 6 runs (12 atoms, 36 k-points): from 9 s (bands at 52 k-points) to 23 s (bands at 271 k-points) on 16 vCPUs (Intel Xeon), summing to 1.8 min.", "BoltzTraP2, band interpolation and Boltzmann transport (12 atoms, 4 bands, 813 irreducible k-points): 20 s on 4 vCPUs (AMD EPYC).", "Together these used 30 vCPU-minutes."]}}